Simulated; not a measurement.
{"formula": "TaMo2O8", "space_group": "Cm", "property": "infrared spectrum", "method": {"name": "r²SCAN+U (U = 2.7 eV on Mo), from the harmonic vibrations at Γ and the Born charges, with those charges from Berry phases, and with the electronic permittivity in HSE06", "program": "dft", "known_error": "In our tests of r²SCAN on 200 measured infrared and Raman lines of 41 crystals, half of the frequencies were within 1.6% and nine in ten within 7%, soft ones worst, but no intensity was compared with a measurement; none of those tests was on a magnet."}, "notes": ["By symmetry, the optical modes are 18A′ + 12A″, seen in both Raman and infrared spectra.", "Only a few kinds of bond are examined in naming a mode's motion, so it may also stretch others.", "The lines are at their harmonic, transverse frequencies. Stability away from Γ wasn't calculated. Intensities are areas, averaged over directions and for a mole of the formula as it's written. A relative one has the largest as 100. Brackets give the direction of the field that is absorbed. Only the main shares of the kinetic energy are given.", "The values leave out spin–orbit coupling.", "The remaining notes are on the crystal's structure and ground state.", "The gap in r²SCAN+U may be too narrow, but a U on Mo or W can also open a gap in a crystal that is really a metal.", "r²SCAN+U can choose the wrong magnetic order, or give one to a crystal that really has none.", "A U can give moments to a compound with one d electron that really has none, as it does the metal SrVO₃, and VO₂, whose ions really pair."], "caution": "Some of these results are doubtful; see the notes after them.", "values": {"infrared_active_lines": 30, "strongest_line_cm-1": 659, "its_intensity_km_per_mol": 4697, "total_intensity_km_per_mol": 17229, "highest_polar_longitudinal_frequency_cm-1": 1030, "lines": [{"frequency_cm-1": 26, "symmetry": "A″ (∥ b)", "relative_intensity": 0, "raman_active": true, "kinetic_energy": "O 84%, Mo 16%"}, {"frequency_cm-1": 82, "symmetry": "A′ (⊥ b)", "relative_intensity": 0, "raman_active": true, "kinetic_energy": "O 63%, Mo 31%"}, {"frequency_cm-1": 104, "symmetry": "A″ (∥ b)", "relative_intensity": 0, "raman_active": true, "kinetic_energy": "O 91%"}, {"frequency_cm-1": 125, "symmetry": "A′ (⊥ b)", "relative_intensity": 1, "raman_active": true, "kinetic_energy": "O 83%, Mo 16%"}, {"frequency_cm-1": 130, "symmetry": "A″ (∥ b)", "relative_intensity": 3, "raman_active": true, "kinetic_energy": "O 83%"}, {"frequency_cm-1": 170, "symmetry": "A″ (∥ b)", "relative_intensity": 2, "raman_active": true, "kinetic_energy": "O 85%"}, {"frequency_cm-1": 194, "symmetry": "A″ (∥ b)", "relative_intensity": 8, "raman_active": true, "kinetic_energy": "O 78%, Ta 20%"}, {"frequency_cm-1": 195, "symmetry": "A′ (⊥ b)", "relative_intensity": 3, "raman_active": true, "kinetic_energy": "Mo 54%, O 25%, Ta 20%"}, {"frequency_cm-1": 213, "symmetry": "A″ (∥ b)", "relative_intensity": 4, "raman_active": true, "kinetic_energy": "O 82%"}, {"frequency_cm-1": 216, "symmetry": "A′ (⊥ b)", "relative_intensity": 7, "raman_active": true, "kinetic_energy": "O 39%, Mo 35%, Ta 26%"}, {"frequency_cm-1": 226, "symmetry": "A′ (⊥ b)", "relative_intensity": 13, "raman_active": true, "kinetic_energy": "O 46%, Ta 32%, Mo 22%"}, {"frequency_cm-1": 271, "symmetry": "A′ (⊥ b)", "relative_intensity": 10, "raman_active": true, "kinetic_energy": "Mo 59%, O 30%"}, {"frequency_cm-1": 285, "symmetry": "A′ (⊥ b)", "relative_intensity": 3, "raman_active": true, "kinetic_energy": "O 79%"}, {"frequency_cm-1": 314, "symmetry": "A″ (∥ b)", "relative_intensity": 3, "raman_active": true, "kinetic_energy": "O 74%, Mo 19%"}, {"frequency_cm-1": 316, "symmetry": "A′ (⊥ b)", "relative_intensity": 4, "raman_active": true, "kinetic_energy": "O 80%"}, {"frequency_cm-1": 330, "symmetry": "A″ (∥ b)", "relative_intensity": 0, "raman_active": true, "kinetic_energy": "O 77%, Mo 21%"}, {"frequency_cm-1": 347, "symmetry": "A′ (⊥ b)", "relative_intensity": 2, "raman_active": true, "kinetic_energy": "O 81%"}, {"frequency_cm-1": 353, "symmetry": "A″ (∥ b)", "relative_intensity": 0, "raman_active": true, "kinetic_energy": "O 71%, Mo 26%"}, {"frequency_cm-1": 357, "symmetry": "A′ (⊥ b)", "relative_intensity": 1, "raman_active": true, "kinetic_energy": "O 97%"}, {"frequency_cm-1": 374, "symmetry": "A′ (⊥ b)", "relative_intensity": 0, "raman_active": true, "kinetic_energy": "O 94%"}, {"frequency_cm-1": 388, "symmetry": "A″ (∥ b)", "relative_intensity": 1, "raman_active": true, "kinetic_energy": "O 73%, Mo 24%"}, {"frequency_cm-1": 420, "symmetry": "A′ (⊥ b)", "relative_intensity": 0, "raman_active": true, "kinetic_energy": "O 95%"}, {"frequency_cm-1": 659, "symmetry": "A″ (∥ b)", "relative_intensity": 100, "raman_active": true, "kinetic_energy": "O 94%", "motion": "stretches Mo–O"}, {"frequency_cm-1": 718, "symmetry": "A′ (⊥ b)", "relative_intensity": 92, "raman_active": true, "kinetic_energy": "O 95%", "motion": "stretches Mo–O"}, {"frequency_cm-1": 796, "symmetry": "A′ (⊥ b)", "relative_intensity": 43, "raman_active": true, "kinetic_energy": "O 81%, Mo 18%", "motion": "stretches Mo–O"}, {"frequency_cm-1": 803, "symmetry": "A″ (∥ b)", "relative_intensity": 27, "raman_active": true, "kinetic_energy": "O 81%, Mo 18%", "motion": "stretches Mo–O"}, {"frequency_cm-1": 810, "symmetry": "A′ (⊥ b)", "relative_intensity": 26, "raman_active": true, "kinetic_energy": "O 82%, Mo 18%", "motion": "stretches Mo–O"}, {"frequency_cm-1": 910, "symmetry": "A′ (⊥ b)", "relative_intensity": 10, "raman_active": true, "kinetic_energy": "O 92%", "motion": "stretches Mo–O"}, {"frequency_cm-1": 991, "symmetry": "A′ (⊥ b)", "relative_intensity": 1, "raman_active": true, "kinetic_energy": "O 90%", "motion": "stretches Mo–O"}, {"frequency_cm-1": 1028, "symmetry": "A′ (⊥ b)", "relative_intensity": 0, "raman_active": true, "kinetic_energy": "O 98%", "motion": "stretches Mo–O"}]}, "structure": {"cell": {"a": 9.423, "b": 5.896, "c": 6.397, "beta": 96.24}, "sites": [["Ta", "2a", 0, 0, 0], ["Mo", "2a", 0.3617, 0, 0.3067], ["Mo", "2a", 0.6281, 0, 0.7107], ["O", "2a", 0.175, 0, 0.2404], ["O", "2a", 0.4055, 0, 0.5822], ["O", "2a", 0.6746, 0, 0.463], ["O", "2a", 0.8196, 0, 0.8572], ["O", "4b", 0.0837, 0.2287, 0.8494], ["O", "4b", 0.4309, 0.2476, 0.1986]], "relaxed_in": "r²SCAN+U (U = 2.7 eV on Mo)", "starting_structure": "a calculated one from the Alexandria database"}, "ground_state": {"method": "r²SCAN+U", "program": "dft", "energy_above_hull_meV_per_atom": 44, "magnetic_order": "antiferromagnetic"}, "notes_on_the_results": {"notes": ["The field's k-mesh was a little too coarse. So HSE06's response is corrected by half of the change that PBEsol+U shows from that mesh to a converged one, since HSE06's electronic permittivity changed by about that share in our tests. Uncorrected, the mean electronic permittivity is 4.07. In our tests HSE06's electronic permittivity was 5% below the measured one in MnO, and 7 to 25% below PBEsol+U's in four oxides.", "The second strongest line, at 718 cm⁻¹, is 92% as strong as the strongest, so a small error could make them change places.", "The Born charges, as means over directions and each element's atoms, are 8.08 for Ta, 5.12 for Mo and −2.29 for O. A line's dipole needn't follow from the mean Born charges, since their principal values run from 6.19 to 9.33 for Ta, from 4.29 to 6.20 for Mo and from −6.39 to −0.52 for O.", "The lowest vibration at Γ, at 26 cm⁻¹, is too near zero to tell whether the crystal would distort."]}, "run_times": {"this_property": ["r²SCAN+U finite-difference Γ-point phonons with their ground state (22 atoms, 48 k-points, spin-polarised): 29 min on 16 vCPUs (AMD EPYC).", "r²SCAN+U single point with Berry-phase polarisation, 41 runs (22 atoms, 75 k-points, spin-polarised): 76 s to 2.9 min each on 16 vCPUs (AMD EPYC), summing to 80 min.", "HSE06 single point (22 atoms, 18 k-points, spin-polarised): 3.6 min on 16 vCPUs (AMD EPYC).", "HSE06 DFPT permittivity and Born charges with their ground state (22 atoms, 18 k-points, spin-polarised): 23 min on 32 vCPUs (AMD EPYC).", "PBEsol+U single point, 4 runs (22 atoms, spin-polarised): from 11 s (18 k-points, light settings) to 20 s (24 k-points) on 4 vCPUs (AMD EPYC), summing to 61 s.", "PBEsol+U single point (22 atoms, 120 k-points, spin-polarised): 26 s on 16 vCPUs (AMD EPYC).", "PBEsol+U search for the lowest filling of the orbitals, 2 runs (22 atoms, 8 k-points, spin-polarised, light settings): 6 to 41 s each on 4 vCPUs (AMD EPYC).", "PBEsol+U single point with band energies, 2 runs (22 atoms, 120 k-points, spin-polarised): 23 s (bands at 29 k-points) and 41 s (bands at 85 k-points) on 16 vCPUs (AMD EPYC).", "PBEsol+U DFPT permittivity and Born charges with their ground state (22 atoms, 18 k-points, spin-polarised): 2.3 min on 16 vCPUs (AMD EPYC).", "PBEsol+U DFPT permittivity and Born charges with their ground state (22 atoms, 48 k-points, 360-point k-mesh for the field's response in a reduced basis, spin-polarised): 8.7 min on 32 vCPUs (AMD EPYC).", "Together these used 48 vCPU-hours."]}}